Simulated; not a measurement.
{"formula": "TiSbSe4", "space_group": "C2/m", "property": "relaxed structure and formation energy", "method": {"name": "r²SCAN+rVV10", "program": "dft", "known_error": "On layered crystals in our tests, it missed measured formation enthalpies by 0.08 eV per atom and volumes by 1.9% on average. Its competing phases and elements may have used any of our builds. Put on one zero, their energies agreed within 0.13 meV per atom in nine of ten, but about one magnetic run in fifty ended in another state."}, "notes": ["A learned potential took the relaxation's first steps, and DFT finished it. No distortion of lower symmetry was looked for, except any that an order of spins or orbitals brings, so the crystal may be unstable against one.", "The values with spin–orbit coupling rest on a further run, with no atom moved. All the others leave it out.", "The hull is built from a list of measured and predicted phases of these elements, in the same method. Most of those were relaxed by a learned potential and then loosely by DFT, which in a few left the potential's cell as it was.", "In our tests the cohesive energies of 22 transition metals missed by 0.4 eV per atom on average, and a compound carries its elements' errors in proportion.", "The states at the Fermi level are averaged over about 0.1 eV.", "A label such as Se1 counts that element's sites, in the structure's order.", "Our list of phases has no other structure of this formula, so none was compared."], "structure": {"cell": {"a": 13.836, "b": 3.693, "c": 6.602, "beta": 118.28}, "sites": [["Ti", "2a", 0, 0, 0], ["Sb", "2d", 0, 0.5, 0.5], ["Se", "4i", 0.1285, 0, 0.8182], ["Se", "4i", 0.3775, 0, 0.7231]], "relaxed_in": "r²SCAN+rVV10", "before_relaxation": {"source": "a calculated one from the Alexandria database", "space_group": "C2/m", "cell": {"a": 14.954, "b": 3.68, "c": 6.706, "beta": 115.33}, "sites": [["Ti", "2a", 0, 0, 0], ["Sb", "2d", 0, 0.5, 0.5], ["Se", "4i", 0.1173, 0, 0.8085], ["Se", "4i", 0.3878, 0, 0.7386]]}}, "values": {"formation_energy_eV_per_atom": -0.735, "energy_above_hull_meV_per_atom": 38, "cohesive_energy_eV_per_atom": 3.82, "band_gap_eV": 0.0, "states_at_fermi_level_per_eV_per_atom": 0.36, "unenhanced_sommerfeld_coefficient_mJ_per_K2_per_mol_of_atoms": 0.85, "density_g_per_cm3": 5.43, "volume_Å3_per_atom": 24.76, "magnetic_order": "none", "formation_energy_with_spin_orbit_eV_per_atom": -0.732, "band_gap_with_spin_orbit_eV": 0.0, "states_at_fermi_level_with_spin_orbit_per_eV_per_atom": 0.37, "dimensions_of_bonding": 2, "is_polar": false, "nearest_neighbours_Å": {"Ti–Se": 2.57, "Sb–Se": 2.72}, "neighbours": {"Ti": "6 Se (2 at 2.57 and 4 at 2.59 Å) [TiSe₆ octahedron]", "Sb": "6 Se (2 at 2.72 and 4 at 2.73 Å) [SbSe₆ octahedron, angles 85 to 95°]", "Se1": "1 Ti at 2.57 Å and 2 Sb at 2.73 Å", "Se2": "2 Ti at 2.59 Å and 1 Sb at 2.72 Å"}, "shortest_distances_of_other_pairs_Å": {"Ti–Ti": 3.69, "Sb–Sb": 3.69, "Ti–Sb": 3.78}, "lowest_mixture_of_other_formulas": [{"formula": "SbSe2", "space_group": "C2/m", "share_of_atoms": 0.5, "formation_energy_eV_per_atom": -0.242, "structure_is_by_analogy": true}, {"formula": "TiSe2", "space_group": "P-3m1", "share_of_atoms": 0.5, "formation_energy_eV_per_atom": -1.304, "structure_is_from": "the Materials Project"}], "energy_above_that_mixture_meV_per_atom": 38}, "notes_on_the_results": {"notes": ["Through its 6 Se, Ti shares edges with 2 Ti and 4 Sb. Through its 6 Se, Sb shares edges with 4 Ti and 2 Sb.", "The strongest bonds, judged by their lengths, form layers, and the shortest contact between those is Se–Se at 3.58 Å.", "The formation energy is relative to ω-Ti (lower in r²SCAN+rVV10 than its usual form), rhombohedral Sb and trigonal Se.", "No lower state came from starting with parallel or opposed spins."]}, "run_times": {"relaxation_and_ground_state": ["The learned potential PET-MAD, first guess at the structure, which DFT may not use (6 atoms): 12 s on 4 vCPUs (AMD EPYC).", "r²SCAN+rVV10 single point, 6 runs (6 atoms): from 8 s (240 k-points, light settings) to 11 s (270 k-points, light settings) on 4 vCPUs (AMD EPYC), summing to 60 s.", "r²SCAN+rVV10 single point, 7 runs (spin-polarised, light settings): from 7 s (6 atoms, 240 k-points) to 13 s (12 atoms, 120 k-points) on 16 vCPUs (AMD EPYC), summing to 62 s.", "r²SCAN+rVV10 relaxation, 2 runs (6 atoms): 13 s (240 k-points, 8 steps) and 22 s (648 k-points, 7 steps) on 16 vCPUs (AMD EPYC).", "r²SCAN+rVV10 single point with band energies (6 atoms, 288 k-points, bands at 433 k-points): 10 s on 16 vCPUs (AMD EPYC).", "r²SCAN+rVV10 single point with density of states (6 atoms, 135 k-points, 1,080-point k-mesh for the density of states): 10 s on 16 vCPUs (AMD EPYC).", "r²SCAN+rVV10+SOC single point with density of states (6 atoms, 135 k-points, 1,080-point k-mesh for the density of states): 29 s on 16 vCPUs (AMD EPYC).", "Together these used 44 vCPU-minutes."]}}